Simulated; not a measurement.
{"formula": "Na4LaY3Te8", "space_group": "R-3m", "property": "orbital make-up of the electronic states", "method": {"name": "r²SCAN+rVV10, with Löwdin's projections of the states", "program": "our DFT code", "known_error": "In our tests on 61 crystals, our DFT code and VASP agreed within 0.05 eV on a centre and 1 point on a share nine times in ten, but another choice of orbitals often changes a share by 10 to 60% of itself, and typically moves a centre by 0.1 eV, or by 0.3 for an early metal's d and 0.7 for a metal's p."}, "notes": ["Our DFT code projects the states on free atoms' orbitals, made orthogonal by Löwdin's method, and our own script averages over energy, so counts and shares are approximate.", "A shell's centre is the mean energy of the middle 80% of its filled states, over all its element's atoms, and its marks are the means around their 10% and 90% points. Its count includes its share of the bonds, so a formally empty shell has one too.", "Energies are from the valence-band top, and states are counted down to −12 eV, or −17 for La 5d, Y 4d, Te 5s and Te 5p. A shell may have gaps between its marks, so its centre is a mean and needn't be a level. Weight in a distant band can pull a mark far out, and the centre too.", "The shares of the highest filled and the lowest empty state are means over any states that are degenerate with them. Those within 0.3 eV can differ, since a flatter band nearby can outweigh that state.", "The rest of the states lies in shells that aren't named, such as most elements' outer s, or in no orbital, as between the atoms. Most metals' empty p shells aren't projected on, so their neighbours' counts and shares take in part of that weight.", "The d shells of La and Y are wide enough to take in part of the neighbours' states, so their weight in the filled states can be too high.", "The f shell of La is empty in the free atom, so its count is mixed in from other states, and its weight in the filled states depends much on the projection.", "These states are calculated without spin–orbit coupling, which would split Te 5p.", "The remaining notes are on the crystal's structure and ground state.", "The gap in r²SCAN+rVV10 is typically 20 to 30% too narrow, by our tests.", "With spin–orbit coupling a gap in r²SCAN+rVV10 is usually too narrow, so it needn't be nearer the real one than the gap without."], "structure": {"cell": {"a": 8.905, "c": 22.299}, "sites": [["Na", "3a", 0, 0, 0], ["Na", "9e", 0.5, 0, 0], ["La", "3b", 0, 0, 0.5], ["Y", "9d", 0.5, 0, 0.5], ["Te", "6c", 0, 0, 0.2447], ["Te", "18h", 0.1617, 0.8383, 0.0869]], "relaxed_in": "r²SCAN+rVV10", "starting_structure": "a calculated one from the Alexandria database"}, "values": {"filled_shells": {"La 5d": {"electrons_per_atom": 1.9, "centre_eV": null, "lower_mark_eV": null, "upper_mark_eV": -1.1}, "La 4f": {"electrons_per_atom": 0.2, "centre_eV": -0.98, "lower_mark_eV": -3.3, "upper_mark_eV": -0.3}, "Y 4d": {"electrons_per_atom": 1.8, "centre_eV": null, "lower_mark_eV": null, "upper_mark_eV": -1.1}, "Te 5s": {"electrons_per_atom": 1.7, "centre_eV": -10.11, "lower_mark_eV": -10.5, "upper_mark_eV": -9.6}, "Te 5p": {"electrons_per_atom": 4.8, "centre_eV": -1.69, "lower_mark_eV": -2.9, "upper_mark_eV": -0.7}}, "shares_within_0.3_eV_of_the_valence_band_top_percent": {"Te 5p": 93, "La 4f": 2, "Y 4d": 2, "La 5d": 1, "the rest": 1}, "shares_within_0.3_eV_of_the_conduction_band_bottom_percent": {"Y 4d": 60, "La 5d": 21, "Te 5p": 8, "La 4f": 1, "the rest": 10}, "shares_of_the_highest_filled_state_percent": {"Te 5p": 96, "La 4f": 3, "the rest": 1}, "shares_of_the_lowest_empty_state_percent": {"Y 4d": 64, "La 5d": 20, "Te 5p": 7, "the rest": 9}}, "ground_state": {"method": "r²SCAN+rVV10", "program": "our DFT code", "energy_above_hull_meV_per_atom": 5, "magnetic_order": "none"}, "notes_on_the_results": {"notes": ["Part of La 5d lies far down, among the s bands, which pull its lower mark down to −8.8 eV, and can pull its centre too, which comes out at −2.48 eV, so neither is given as a value.", "Part of Y 4d lies far down, among the s bands, which pull its lower mark down to −8.5 eV, and can pull its centre too, which comes out at −2.38 eV, so neither is given as a value."]}, "run_times": {"this_property": ["Our DFT code, r²SCAN+rVV10 single point with density of states (16 atoms, 4×4×4 k-mesh, 8×8×8 k-mesh for the density of states): 40 s on 16 vCPUs (Intel Xeon)."]}}